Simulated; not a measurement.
{"formula": "ZnIn2SnP4", "space_group": "I-42m", "property": "doping limits", "method": {"name": "r²SCAN supercells of the charged native defects, at one k-point, corrected for their size, and set against HSE06's band edges", "program": "VASP 6.6.1, with our DFT code for the band edges and the permittivity, and pydefect 0.10.1 for the correction", "known_error": "Where two crystals' limits differed by 0.75 eV or more, the one with the lower value had reached the higher measured carrier density in 26 of 26 p-type pairs, mostly against three oxides, and 36 of 47 n-type ones, and in wide gaps the limits can be too hopeful by 0.7 eV or more."}, "notes": ["A limit is the Fermi level at which the first of these native defects costs nothing, and says nothing of whether a dopant dissolves or is shallow."], "caution": "Some of these results are doubtful; see the notes after them.", "values": {"host_band_gap_eV": 1.46, "p_type_limit_above_valence_band_eV": 0.37, "n_type_limit_below_conduction_band_eV": 0.18, "growth_for_these_limits": "the best for each doping"}, "structure": {"cell": {"a": 5.775, "c": 11.587}, "sites": [["Zn", "2a", 0, 0, 0], ["In", "4d", 0, 0.5, 0.25], ["Sn", "2b", 0, 0, 0.5], ["P", "8i", 0.2401, 0.2401, 0.1189]], "relaxed_in": "r²SCAN", "starting_structure": "a calculated one, made by putting other elements into a structure from the Materials Project or the Crystallography Open Database and relaxing it with the learned potential PET-OMat"}, "ground_state": {"method": "r²SCAN", "program": "our DFT code", "energy_above_hull_meV_per_atom": 8, "magnetic_order": "none"}, "notes_on_the_results": {"notes": ["The limits are from vacancies of Zn, In, Sn and P; interstitial Zn, In, Sn and P; the antisites P on Zn, P on Sn, P on In, Zn on P, Sn on Zn, Sn on In, In on Zn, Zn on Sn, Zn on In, Sn on P, In on P and In on Sn. Net charges are in brackets, with any spin. With its electrons paired, each is taken at its usual charges, or, if it has none, at growing charges of both signs, up to one that is too great for it, and beyond 4 only as far as its ions' full charges lead. Unpaired electrons are tried where one of those states has a level for them. A listed state needn't be the defect's stable one anywhere in the gap, and at a high charge may include carriers that the host traps beside it. The supercell has 48 atoms, and its images lie 10.8 Å apart. There, at one mean-value k-point, away from Γ, VASP relaxed 88 defect structures with PBEsol, and then, with r²SCAN, each defect's best at each charge that it held. A relaxation stops, often at its first step in the second functional, once it is predicted to gain under 4 meV more in the first or 8 meV in the second, and that gain is counted. One that runs out of steps may have up to 50 meV left. The size correction (after Kumagai and Oba) uses a static permittivity of 12.8.", "Aligned by the mean electrostatic potential, HSE06's valence-band top lies 0.26 eV below r²SCAN's, and its conduction-band bottom 0.12 eV above r²SCAN's, whose gap is 1.08 eV with the supercell's settings. These values leave out spin–orbit coupling, which narrows the ground state's gap by 0.03 eV. The chemical potentials are bounded by the crystal's competing phases, calculated in our DFT code with r²SCAN at 0 K. Any lower form of its own formula is ignored. These energies put the crystal 8 meV per atom above its competing phases of other formulas, which is within the functional's error, so it is taken as level with them, which narrows the chemical potentials' range or fixes them.", "p-type limit: 0.37 eV, counted from the valence-band top into the gap. With the Fermi level there, In on Zn (+) costs nothing. This is with chemical potentials, counted from the elements at 0 K, of −0.19 eV for Zn, −0.36 eV for In, −0.11 eV for Sn and −0.40 eV for P, in equilibrium with solid InP from the Materials Project, solid ZnSnP₂ from the Materials Project, solid ZnP₂ from the Materials Project and solid Zn₃P₂ from the Materials Project.", "In that growth, with the Fermi level at the valence-band top, the formation energies, in the order in which the donors would pin it, are −0.37 eV for In on Zn (+), −0.37 eV for Sn on In (+), −0.20 eV for Sn on Zn (2+), 0.28 eV for interstitial Zn (2+), 0.91 eV for P on In (2+), 1.58 eV for P on Zn (3+), 1.59 eV for the P vacancy (3+), 1.72 eV for interstitial In (3+), 1.88 eV for Zn on P (3+), 1.37 eV for the P vacancy (2+, spin 1/2), 2.89 eV for interstitial Sn (4+), 1.57 eV for Zn on P (2+, spin 1/2), 2.40 eV for interstitial P (3+), 0.81 eV for P on Sn (+), 2.61 eV for interstitial Sn (3+, spin 1/2), 1.78 eV for P on Zn (2+, spin 1/2), 0.99 eV for Sn on Zn (+, spin 1/2), 2.16 eV for interstitial In (2+, spin 1/2), 1.13 eV for the P vacancy (+), 2.38 eV for interstitial Sn (2+), 2.52 eV for interstitial P (2+, spin 1/2), 1.46 eV for interstitial Zn (+, spin 1/2), 1.55 eV for Zn on P (+), 1.73 eV for P on In (+, spin 1/2), 2.25 eV for P on Zn (+), 2.59 eV for interstitial P (+), 2.74 eV for interstitial In (+) and 3.71 eV for interstitial Sn (+, spin 1/2). Where a defect costs more at a greater charge, by these energies it never takes that charge with the Fermi level in the gap. In on Zn (+) has 4 P at 2.54 Å, where Zn had 4 P at 2.40 Å.", "n-type limit: 0.18 eV, counted from the conduction-band bottom into the gap. With the Fermi level there, In on Sn (−) costs nothing. By HSE06's edges that is too near the edge to tell whether n-type doping is hindered. This is with chemical potentials, counted from the elements at 0 K, of −0.96 eV for Zn, −0.73 eV for In, −0.08 eV for Sn and −0.03 eV for P, in equilibrium with solid InP from the Materials Project, solid ZnSnP₂ from the Materials Project, solid SnP from our own calculations and solid ZnSnP₁₄ from the Materials Project. The limit depends on how stable solid SnP really is, for which only a predicted structure was used.", "In that growth, with the Fermi level at the conduction-band bottom, the formation energies, in the order in which the acceptors would pin it, are −0.18 eV for In on Sn (−), −0.15 eV for Zn on In (−), 0.22 eV for Zn on Sn (2−), 0.65 eV for the Zn vacancy (2−), 1.67 eV for the In vacancy (3−), 3.11 eV for the Sn vacancy (4−), 2.77 eV for the P vacancy (3−), 3.02 eV for the Sn vacancy (3−, spin 1/2), 2.03 eV for the In vacancy (2−, spin 1/2), 2.41 eV for the P vacancy (2−, spin 1/2), 1.31 eV for Sn on P (−), 4.03 eV for Zn on P (3−), 1.47 eV for Zn on Sn (−, spin 1/2), 2.97 eV for In on P (2−), 1.65 eV for the P vacancy (−), 4.97 eV for interstitial P (3−), 3.33 eV for interstitial P (2−, spin 1/2), 1.69 eV for Sn on In (−), 3.41 eV for Zn on P (2−, spin 1/2), 1.84 eV for the Zn vacancy (−, spin 1/2), 2.53 eV for interstitial P (−), 2.85 eV for In on P (−, spin 1/2) and 3.23 eV for Zn on P (−). Where a defect costs more at a greater charge, by these energies it never takes that charge with the Fermi level in the gap. In on Sn (−) has 4 P at 2.55 Å, where Sn had 4 P at 2.53 Å.", "Zn on P (5+) and Zn on P (4+) are left out, since each doesn't hold that charge here, and takes electrons from the valence band or from distant atoms. In on Zn (−), In on Sn (3−) and In on Sn (2−) are left out, since each doesn't hold that charge here, and gives electrons to the conduction band or to distant atoms. Whether a defect holds a charge was tested only in PBEsol or r²SCAN, so a state that is left out might be held with the Fermi level between r²SCAN's band edge and HSE06's. A hole or an electron in a wide orbital that is made of a band's own states is taken to move with that band's edge from r²SCAN to HSE06. The formation energies above include that change, which is 0.12 eV for interstitial Zn (+, spin 1/2), 0.12 eV for the P vacancy (2−, spin 1/2), 0.26 eV for the Zn vacancy (−, spin 1/2), 0.12 eV for interstitial P (2−, spin 1/2), 0.26 eV for Zn on Sn (−, spin 1/2) and 0.25 eV for Sn on In (−).", "The remaining notes are on the crystal's structure and ground state.", "At its size, the gap in r²SCAN is typically 20 to 40% too narrow, by our tests, and can be under half the real one."]}, "run_times": {"this_property": ["Our DFT code, r²SCAN single point (8 atoms, 75 k-points): 7 s on 4 vCPUs (AMD EPYC).", "Our DFT code, HSE06 single point with band energies (8 atoms, 75 k-points, bands at 3 k-points): 55 s on 16 vCPUs (AMD EPYC).", "Our DFT code, r²SCAN single point with band energies (8 atoms, 5×5×5 k-mesh, bands at 4 k-points): 8 s on 4 vCPUs (AMD EPYC).", "Our DFT code, r²SCAN DFPT Γ-point phonons, permittivity and Born charges with their ground state (8 atoms, 147 k-points, 8×8×8 k-mesh for the density and further k-points of its own for the field's response): 92 s on 16 vCPUs (AMD EPYC).", "pydefect, finite-size charge corrections, 140 runs: 1 to 4 s each on 4 vCPUs, summing to 6.3 min.", "Its runs, timed or not, include those on the perfect crystal, and any on an element, but not those behind its hull of competing phases."]}}